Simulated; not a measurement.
{"formula": "FeAlSi2", "space_group": "Cmcm", "property": "surface energy and work function", "of": {"face": "(0 0 1)", "termination": "Si, with FeAl at 1.45 Å beneath it as cut"}, "method": {"name": "r²SCAN on a slab", "program": "dft", "known_error": "In our r²SCAN tests, work functions were 0.2 eV too low on average and up to 0.7 (37 faces of 16 crystals), and five elements' mean surface energies within 21% of measurement; compounds' are untested."}, "notes": ["The slab has no spin, so any moment that Fe would take up at the face is left out.", "The surface stress is rough: in our test on one face of a metal, it went from 0.8 to 1.9 N/m with the mesh and the thickness.", "The slab is bare and stoichiometric. A learned potential (PET-OMat) chose its cut and starting positions, from which r²SCAN relaxed it. A reconstruction may have been missed, and no other thickness was tried.", "The remaining notes are on the crystal's structure and ground state.", "r²SCAN puts the magnetic metals Cr, Fe and Co too low in energy beside many of their compounds, so one that has been made can seem unstable, most of all where that element is among its competing phases."], "values": {"surface_energy_J_per_m2": 1.8, "work_function_eV": 4.14, "tensile_surface_stress_averaged_over_directions_N_per_m": -1.4, "outer_atoms_move_out_from_slab_middle_A": {"Si": -0.31}}, "structure": {"cell": {"a": 3.487, "b": 8.326, "c": 7.06}, "sites": [["Fe", "4c", 0, 0.2199, 0.25], ["Al", "4c", 0, 0.937, 0.25], ["Si", "8f", 0, 0.3534, 0.5445]], "relaxed_in": "r²SCAN", "starting_structure": "a calculated one from the Alexandria database", "slab": {"atoms": 16, "thickness_A": 14.1, "surface_cell": {"a": 3.49, "b": 4.51, "gamma": 67.3}}}, "ground_state": {"method": "r²SCAN", "program": "dft", "energy_above_hull_meV_per_atom": 66, "magnetic_order": "none"}, "notes_on_the_results": {"notes": ["The cut breaks 27.6 Al–Si (2.80 Å), 20.7 Si–Si (2.52 to 2.53 Å) and 13.8 Fe–Si (2.36 Å) bonds per nm², for the two new faces together."]}, "run_times": {"this_property": ["The learned potential PET-OMat, first guess at the structure, which DFT may not use (8 atoms): 8 s on 4 vCPUs (AMD EPYC).", "The learned potential PET-OMat, screening and relaxations of candidate slabs, 3 runs (at most 112 atoms): from 53 s (1 face) to 4.5 min (14 faces) on 16 vCPUs (AMD EPYC), summing to 6.4 min.", "r²SCAN relaxation in a fixed cell, 3 runs (cell with vacuum): from 14 s (16 atoms, 121 k-points, 5 steps) to 59 s (56 atoms, 30 k-points, 12 steps) on 16 vCPUs (AMD EPYC), summing to 1.9 min.", "r²SCAN single point, 6 runs: from 10 s (8 atoms, 2,560 k-points) to 44 s (56 atoms, 56 k-points, cell with vacuum) on 16 vCPUs (AMD EPYC), summing to 2.7 min.", "Together these used 3.0 vCPU-hours.", "These runs were for 3 cuts of its faces together."]}}